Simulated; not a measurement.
{"formula": "TlAg2TcBr8", "space_group": "P-1", "property": "Bader charges", "method": {"name": "r²SCAN+rVV10, with Bader's analysis of the density", "program": "our DFT code", "known_error": "In our tests on over 100 crystals, our DFT code's and VASP's mean charges of an element differed by 0.01 e in the median, and by about 0.3 e at most, in perchlorates, where our DFT code's match a calculation with all the electrons."}, "notes": ["Sites are numbered by element in the order of the structure's list, and are given only where an element's atoms differ by 0.05 e or more.", "A Bader charge is not an oxidation state: in a salt it's usually smaller, and in an alloy it also counts how the atoms share the space.", "Our own script averages the atoms' charges, and gives any maximum of the density on a bond between two like atoms of a non-metal or metalloid to those atoms.", "Electrons between the atoms, as in an electride, count as an atom's unless the density has a maximum there.", "The values leave out spin–orbit coupling.", "The remaining notes are on the crystal's structure and ground state.", "Without a U, r²SCAN+rVV10 can turn an insulating oxide or halide with moments into a metal.", "r²SCAN+rVV10 can give a metal moments that are too large, or that the real one lacks, and can choose the wrong order."], "structure": {"cell": {"a": 6.716, "b": 6.559, "c": 8.439, "alpha": 69.09, "beta": 88.74, "gamma": 78.62}, "sites": [["Tl", "1a", 0, 0, 0], ["Ag", "2i", 0.4749, 0.2616, 0.2069], ["Tc", "1b", 0, 0, 0.5], ["Br", "2i", 0.0593, 0.2813, 0.2148], ["Br", "2i", 0.134, 0.2178, 0.6492], ["Br", "2i", 0.3498, 0.7758, 0.5059], ["Br", "2i", 0.4074, 0.7355, 0.0905]], "relaxed_in": "r²SCAN+rVV10", "starting_structure": "a calculated one from the Alexandria database"}, "values": {"mean_charges_e": {"Tl": 0.88, "Ag": 0.53, "Tc": 1.38, "Br": -0.41}, "charges_of_unlike_sites_e": {"Br1": -0.42, "Br2": -0.39, "Br3": -0.39, "Br4": -0.45}, "mean_basin_volumes_Å3": {"Tl": 25.4, "Ag": 21.7, "Tc": 13.9, "Br": 32.2}}, "ground_state": {"method": "r²SCAN+rVV10", "program": "our DFT code", "energy_above_hull_meV_per_atom": 47, "magnetic_order": "antiferromagnetic"}, "run_times": {"this_property": ["Our DFT code, r²SCAN+rVV10 single point with Bader charges (24 atoms, 144 k-points, spin-polarised): 3.5 min on 16 vCPUs (Intel Xeon)."]}}